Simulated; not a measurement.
{"what": "the O 1s, Ti 2p and N 1s XPS lines at a defect", "defect": "interstitial O", "place": "2.3 Å inside the electrode from interface 1", "stack": "amorphous HfO₂ between TiN(001) electrodes with 5.2 more O per nm²", "series": ["XPS lines: Interstitial O, in a stack of amorphous HfO₂ between TiN(001) electrodes with 5.2 more O per nm², by its depth", "XPS lines: Interstitial O inside the electrode, for amorphous HfO₂ between electrodes, by the electrode"], "model": "The clean cell has 301 atoms and an area of 116 Å², with sides of 10.8 and 10.8 Å. It repeats the electrode and the oxide with no vacuum, so it's a shorted capacitor with two interfaces, whose outer planes of metal are 20.0 Å apart. The electrode is 5 atomic planes of rock-salt TiN(001). It has r²SCAN's lattice. The oxide has 6 O atoms beyond its formula for each interface. So thin a glass lies partly in layers along the electrodes. In r²SCAN this glass's bands lie about 0.3 eV higher in its middle than near its faces, which a charged defect feels. The learned potential PET-MAD melted the oxide and cooled it over 19 ps to its bulk's density, with springs that kept the electrode whole and the layers from mixing. r²SCAN took the lowest of 3 such stacks, tried 14 local disturbances on it (none of the last round lowered it by over 0.06 eV), and relaxed its atoms and period. It is one model, and a real interface has many structures. A barrier comes from a straight line through the oxide's inner potentials, extended towards the metal, though in a glass they can bend. ", "method": "XPS binding energies by ΔSCF in VASP 6.6.1, with plane waves to 420 eV and PAW potentials, in the meta-GGA r²SCAN, the meta-GGA LAK and the GGA PBEsol, each self-consistent. A binding energy is the total energy with one core electron taken from one atom, less the ground state's, with the atoms held. The valence electrons relax about the hole. The hole is spherical and has no spin, and the other core electrons are frozen, so there are no multiplets, spin–orbit splittings, satellites or widths. The structures were relaxed beforehand in our DFT code's r²SCAN. The runs have the one k-point (¼, ¼, 0), 0.2 eV of Gaussian smearing and no spin. The electron goes to the Fermi level, so the cell stays neutral. The hole's periodic images are removed by this study's own model of a Gaussian charge between grounded plates, with the oxide's calculated optical permittivity. The metal's electrons screen the hole, partly on its own atom, whose gain is counted in the bands within about 1 eV of the Fermi level. Holes are made only in the metal and within about 5.5 Å of it, since in so small a cell a further one and its images can pull the oxide's conduction band down to the Fermi level. The defect has the lowest form that a search found near its site, from starts that were built by rule or proposed by learned potentials. It's named as it was built, and its bonds show what it became. Only a few of the added and near atoms have a hole. Most near ones were picked for a bond to an added atom or for the largest change of their potential in our DFT code, so they aren't typical. The Fermi level sets its charge. Its own images are removed by that model too, with the static permittivity and a charge that is fitted to the far atoms' levels. The PAW files are Hf_sv_GW, N, O and Ti_sv. Where mixing didn't settle, a run went on by direct minimisation, and any error from FEXCP is that first try's.", "known_errors": "Against measurements, this study's HSE06 values (r²SCAN's at metals) were off on average by 0.32 eV (28.4%) in 55 shifts of atoms at interfaces or defects (with the right sign in 50 of the 51 of 0.3 eV or more), 0.33 eV (12.1%) in 16 shifts between layers (with the right sign in 16 of the 16 of 0.3 eV or more) and 0.42 eV (42% of a typical shift of 1 eV) in 38 lines counted from another element's or from a metal's Fermi level. Our marks are 25% with nine right signs in ten for each of the first two groups, and 0.5 eV for the third. By those, the first misses. Without GeO₂'s values, whose miss led us to change Ge's PAW file, the first group was 0.29 eV (26.6%) off, and the first misses. 49 more measured values have no calculated one. A measured peak's assignment to a bonding is itself often inferred, and some were measured on another shell, as Ga's and Ge's 3d. Of the shifts in the first two groups, O's 12 were 0.50 eV (32.1%) off. As a test of the frozen core, HSE06's shifts between gas molecules were set against all-electron ΔSCF in PySCF: O 1s was, on average over 15 shifts, 0.02 eV (1%) off; Ti 2p was, in one shift, 0.29 eV (7%) too large; N 1s was, on average over 5 shifts, 0.07 eV (2%) off. The oxide's binding energies include this model's interface dipole, and are probably too high: against 18 measurements, such stacks' barriers for electrons in our DFT code's HSE06 were 0.8 eV off on average (25%) with oxidised interfaces and 1.3 eV (42%) with stoichiometric ones, mostly too low. In r²SCAN, in two stacks on Ru, a 4 × 4 mesh of k-points lowered the metal's line by 0.12 to 0.13 eV, which can be most of a metal atom's shift, and six of the oxide's by up to 0.06 eV (6% of a shift of 1 eV). In four stacks, twice the area moved eight of the oxide's lines by −0.07 to +0.12 eV. It raised most those whose hole draws part of an electron into the oxide, as happens where the barrier is low. ", "notes": ["With the defect, the added O302 has taken the site of N82, which has moved by 3.2 Å; 10 bonds beyond the defect's own atoms have formed or broken, so the changes include a rearrangement of the stack.", "In r²SCAN this glass's bands lie about 0.3 eV higher in its middle than near its faces, which a charged defect feels. "], "conventions": "A shift is positive where the binding energy is higher, and counts from a layer's mean line in the clean stack: O 1s from that of the amorphous HfO₂ and Ti 2p and N 1s from that of the electrode. A mean line is that of the layer's regular inner atoms, with their mean initial state and the mean screening of up to three of them. In the oxide they are those 3 to 5.5 Å from the metal, which screens them more than it would a thick film, and so unevenly that this zero is uncertain by a few tenths of an eV. A shift's initial-state part is that of the core's Kohn–Sham level in the ground state, and its final-state part is the rest, which comes from how the hole is screened. Each binding energy is calculated as a difference from the same line in a gas, and put on an absolute scale by the measured O 1s at 539.9 eV in H₂O (as given in Huang, J. Chem. Theory Comput., 20, 7990, 2024), Ti 2p₃/₂ at 465.4 eV in TiCl₄ (as given in Kahk, Faraday Discuss., 236, 364, 2022) and N 1s at 405.56 eV in NH₃ (as given in Huang, J. Chem. Theory Comput., 20, 7990, 2024). A shift uses no measured value. Bader charges are our DFT code's, in r²SCAN, without the hole. Atoms keep their numbers in the clean stack. A depth counts from the plane that divides two layers, which an interface's own atoms can lie on either side of. Added atoms follow the last. A change is an atom's binding energy with the defect, less its own in the clean stack. Places in Å count from the defect's centre, with z across the layers.", "mean_lines_of_the_clean_stack": [{"line": "Ti 2p", "layer": "electrode", "inner_atoms": 13, "of_which_a_hole_counts_in_the_mean": 1, "shift_eV": "the zero", "Ti 2p₃/₂ binding energy from the Fermi level, eV": {"r²SCAN": 455.06, "LAK": 454.93, "PBEsol": 455.51}, "standard_deviation_of_their_initial_state_shifts_in_PBEsol_eV": 0.03}, {"line": "N 1s", "layer": "electrode", "inner_atoms": 13, "of_which_a_hole_counts_in_the_mean": 1, "shift_eV": "the zero", "N 1s binding energy from the Fermi level, eV": {"r²SCAN": 397.29, "LAK": 397.24, "PBEsol": 397.5}, "standard_deviation_of_their_initial_state_shifts_in_PBEsol_eV": 0.02}, {"line": "O 1s", "layer": "amorphous HfO₂", "inner_atoms": 31, "of_which_a_hole_counts_in_the_mean": 3, "shift_eV": "the zero", "O 1s binding energy from the Fermi level, eV": {"r²SCAN": 530.04, "LAK": 530.01, "PBEsol": 530.18}, "standard_deviation_of_their_initial_state_shifts_in_PBEsol_eV": 0.27, "part of the line that is screening by the other layers, in the continuum model, eV": -0.31}], "the_same_atoms_in_the_clean_stack": [{"atom": "Ti86", "place": "2.2 Å into the electrode from the electrode's outer plane at interface 1", "bonds_angstrom": {"N54": 2.091, "N82": 2.095, "N92": 2.111, "N106": 2.116, "N83": 2.118, "N79": 2.129}, "bader_charge": 1.91, "Ti 2p shift, eV": {"r²SCAN": 0.26, "LAK": 0.29, "PBEsol": 0.19}, "parts_of_PBEsol's_shift_eV": {"initial_state": 0.16, "final_state": 0.03}, "Ti 2p₃/₂ binding energy from the Fermi level, eV": {"r²SCAN": 455.32, "LAK": 455.22, "PBEsol": 455.7}}, {"atom": "N122", "place": "in the electrode's outer plane at interface 1", "bonds_angstrom": {"Ti102": 2.041, "Ti129": 2.109, "Ti116": 2.125, "Ti126": 2.129, "Ti125": 2.17}, "bader_charge": -1.66, "N 1s shift, eV": {"r²SCAN": -0.95, "LAK": -0.99, "PBEsol": -0.9}, "parts_of_PBEsol's_shift_eV": {"initial_state": -0.83, "final_state": -0.07}, "N 1s binding energy from the Fermi level, eV": {"r²SCAN": 396.34, "LAK": 396.25, "PBEsol": 396.6}}], "with_the_defect": [{"place": "2.3 Å into the electrode from the electrode's outer plane at interface 1", "new_bonds_angstrom": {"Ti64–O302": 2.08, "N82–N122": 1.34, "N82–Ti125": 1.98, "N82–Ti129": 1.94, "Ti86–O302": 2.2, "Ti93–O302": 2.16, "Ti94–O302": 2.16, "Ti102–O302": 2.2}, "broken_bonds_angstrom": {"Ti64–N82": 4.93, "N82–Ti86": 4.17, "N82–Ti93": 3.59, "N82–Ti94": 5.15, "N82–Ti116": 2.87, "N122–Ti125": 2.92, "N122–Ti129": 2.85}, "atoms_with_a_hole": [{"atom": "O302", "which": "added", "place": "2.3 Å into the electrode from the electrode's outer plane at interface 1", "bonds_angstrom": {"Ti64": 2.083, "Ti93": 2.16, "Ti94": 2.161, "Ti102": 2.196, "Ti86": 2.198}, "bader_charge": -1.41, "O 1s shift, eV": {"r²SCAN": 0.86, "LAK": 0.89, "PBEsol": 0.78}, "parts_of_PBEsol's_shift_eV": {"initial_state": 1.69, "final_state": -0.91}, "O 1s binding energy from the Fermi level, eV": {"r²SCAN": 530.9, "LAK": 530.9, "PBEsol": 530.96}}, {"atom": "Ti86", "which": "bonded to the added O", "place": "2.2 Å into the electrode from the electrode's outer plane at interface 1", "bonds_angstrom": {"N79": 2.044, "N106": 2.095, "N92": 2.099, "N54": 2.119, "N83": 2.131, "O302": 2.198}, "bader_charge": 1.93, "Ti 2p shift, eV": {"r²SCAN": 0.35, "LAK": 0.37, "PBEsol": 0.28}, "parts_of_PBEsol's_shift_eV": {"initial_state": 0.32, "final_state": -0.04}, "Ti 2p₃/₂ binding energy from the Fermi level, eV": {"r²SCAN": 455.41, "LAK": 455.3, "PBEsol": 455.78}, "change_eV": {"r²SCAN": 0.09, "LAK": 0.08, "PBEsol": 0.09}, "parts_of_PBEsol's_change_eV": {"initial_state": 0.16, "final_state": -0.07}}, {"atom": "N122", "which": "2.7 Å from the defect's centre", "place": "in the electrode's outer plane at interface 1", "bonds_angstrom": {"N82": 1.339, "Ti116": 1.949, "Ti126": 1.982, "Ti102": 2.029}, "bader_charge": -0.94, "N 1s shift, eV": {"r²SCAN": 0.06, "LAK": 0.02, "PBEsol": 0.04}, "parts_of_PBEsol's_shift_eV": {"initial_state": -0.24, "final_state": 0.28}, "N 1s binding energy from the Fermi level, eV": {"r²SCAN": 397.34, "LAK": 397.26, "PBEsol": 397.54}, "change_eV": {"r²SCAN": 1.0, "LAK": 1.01, "PBEsol": 0.94}, "parts_of_PBEsol's_change_eV": {"initial_state": 0.6, "final_state": 0.34}}], "near_atoms_angstrom": {"O302": [0.0, 0.0, 0.0], "Ti64": [0.03, 0.0, -2.08], "Ti93": [0.49, -2.1, 0.14], "Ti94": [-2.12, -0.38, 0.11], "Ti102": [2.14, 0.41, 0.23], "Ti86": [-0.38, 2.16, 0.14], "N122": [1.49, 0.77, 2.12], "Ti116": [-0.18, 0.03, 2.8], "N60": [-2.05, -0.41, -1.99], "N54": [-0.39, 2.08, -1.98], "N70": [2.1, 0.42, -1.97], "N59": [0.44, -2.06, -2.01], "N89": [-1.62, -2.46, 0.18], "N83": [-2.46, 1.66, 0.12], "N111": [0.49, -1.97, 2.18], "N112": [-2.03, -0.37, 2.18], "N99": [2.52, -1.68, 0.04]}, "PBEsol's initial-state changes of the near atoms' lines, with no hole, eV": {"Ti64 2p": 0.07, "Ti93 2p": 0.13, "Ti94 2p": 0.11, "Ti102 2p": 0.0, "Ti86 2p": 0.16, "N122 1s": 0.6, "Ti116 2p": -0.39, "N60 1s": 0.03, "N54 1s": -0.01, "N70 1s": -0.07, "N59 1s": 0.0, "N89 1s": 0.05, "N83 1s": 0.02, "N111 1s": 0.01, "N112 1s": -0.03, "N99 1s": -0.11}}], "agreement_of_the_functionals_on_the_changes": {"margin": 0.1, "all methods": {"on_each_atom's_sign": {"agree": 1, "disagree": 0, "too_close_to_tell": 1}, "on_each_pair's_order": {"agree": 1, "disagree": 0}}, "LAK against r²SCAN": {"on_each_atom's_sign": {"agree": 1, "disagree": 0, "too_close_to_tell": 1}, "on_each_pair's_order": {"agree": 1, "disagree": 0}, "mean_difference": 0.0, "mean_absolute_difference_as_percent_of_the_mean_size": 1.8, "mean_absolute_difference_in_changes_between_atoms_as_percent_of_their_mean_size": 2.2}, "PBEsol against r²SCAN": {"on_each_atom's_sign": {"agree": 1, "disagree": 0, "too_close_to_tell": 1}, "on_each_pair's_order": {"agree": 1, "disagree": 0}, "mean_difference": -0.03, "mean_absolute_difference_as_percent_of_the_mean_size": 5.5, "mean_absolute_difference_in_changes_between_atoms_as_percent_of_their_mean_size": 6.6}}, "median minutes for one hole on 32 CPUs, with each functional starting from the last one's orbitals": {"PBEsol": 15.4, "r²SCAN": 10.6, "LAK": 9.8}, "run_times": ["single points of the ground state in VASP, in PBEsol, then r²SCAN, then LAK, 2 runs (301 to 302 atoms): 1,813 to 3,814 s each on 32 vCPUs (AMD EPYC).", "single points with a core hole in VASP, in PBEsol, then r²SCAN, then LAK, 10 runs (301 to 302 atoms): 1,492 to 4,082 s each on 32 vCPUs (AMD EPYC, Intel Xeon)."]}